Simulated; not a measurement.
{"formula": "Mg14ZrBi", "space_group": "P-6m2", "property": "electric field gradients and quadrupole couplings", "method": {"name": "r²SCAN", "program": "dft", "known_error": "In our tests on 74 crystals, 83 quadrupole couplings of various elements lay typically 10% from the measured ones, and within 25% four times in five, though small ones can be far off."}, "notes": ["The gradients are for atoms at rest. Vzz is the tensor's principal value of largest size. A coupling is the size of eQVzz/h, for the isotope's tabulated quadrupole moment Q (Stone, IAEA, INDC(NDS)-0833, 2021, and for Bi arXiv:2503.19488). A site's number counts its element's sites in the structure's order. The gradients are calculated with harder PAW data than usual, which can change the gradients at elements other than Bi by about a tenth.", "Spin–orbit coupling is left out, which can move the gradients at and beside Bi. In our tests it moved some heavy elements' by next to nothing, and Bi's in Bi₂Se₃ by over half."], "caution": "Some of these results are doubtful; see the notes after them.", "values": {"sites": {"Mg1": {"Vzz_1e21_V_per_m2": -0.08, "asymmetry": 0.0, "isotope": "25Mg", "quadrupole_coupling_size_MHz": 0.373, "highest_NQR_line_MHz": 0.112}, "Mg2": {"Vzz_1e21_V_per_m2": -1.86, "asymmetry": 0.14, "isotope": "25Mg", "quadrupole_coupling_size_MHz": 8.95, "highest_NQR_line_MHz": 2.67}, "Mg3": {"Vzz_1e21_V_per_m2": 0.71, "asymmetry": 0.7, "isotope": "25Mg", "quadrupole_coupling_size_MHz": 3.44, "highest_NQR_line_MHz": 0.956}, "Mg4": {"Vzz_1e21_V_per_m2": -0.81, "asymmetry": 0.66, "isotope": "25Mg", "quadrupole_coupling_size_MHz": 3.91, "highest_NQR_line_MHz": 1.09}, "Zr": {"Vzz_1e21_V_per_m2": -0.65, "asymmetry": 0.0, "isotope": "91Zr", "quadrupole_coupling_size_MHz": 2.78, "highest_NQR_line_MHz": 0.835}, "Bi": {"Vzz_1e21_V_per_m2": -10.0, "asymmetry": 0.0, "Vzz_axis": "along c", "isotope": "209Bi", "quadrupole_coupling_size_MHz": 102, "highest_NQR_line_MHz": 17.1}}}, "structure": {"cell": {"a": 6.407, "c": 10.3}, "sites": [["Mg", "2g", 0, 0, 0.2421], ["Mg", "3j", 0.8298, 0.1702, 0], ["Mg", "3k", 0.835, 0.165, 0.5], ["Mg", "6n", 0.4973, 0.5027, 0.2458], ["Zr", "1c", "1/3", "2/3", 0], ["Bi", "1d", "1/3", "2/3", 0.5]], "relaxed_in": "r²SCAN", "starting_structure": "a calculated one from the Alexandria database"}, "ground_state": {"method": "r²SCAN", "program": "dft", "energy_above_hull_meV_per_atom": 75, "magnetic_order": "none"}, "notes_on_the_results": {"notes": ["At Bi, a coarser mesh of k-points changes the gradient by 6%.", "By Löwdin's projections, Bi's p orbital along the axis of Vzz holds 1.60 electrons, and the two across it 1.56 each on average. These counts move charge from anions to cations, so they compare only between sites with like neighbours, and to about 0.03 electron. In our tests an imbalance of under 0.2 electron followed the gradient poorly.", "At Mg1, Mg2, Mg3, Mg4 and Zr, a coarser mesh of k-points may change the gradient by up to a quarter, or by 0.04 × 10²¹ V/m² where it is small."]}, "run_times": {"this_property": ["r²SCAN single point with electric field gradients (16 atoms, 700 k-points, 800 eV cutoff): 51 s on 16 vCPUs (Intel Xeon).", "r²SCAN single point with electric field gradients (16 atoms, 320 k-points, 800 eV cutoff): 1.9 min on 4 vCPUs (Intel Xeon).", "r²SCAN single point (16 atoms, 847 k-points): 18 s on 16 vCPUs (AMD EPYC).", "Together these used 26 vCPU-minutes."]}}